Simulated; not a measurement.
{"formula": "MnPt6Ge", "space_group": "P4/mmm", "property": "magnetocrystalline anisotropy and orbital moments", "method": {"name": "r²SCAN with spin–orbit coupling, in the projected form, by second variation, summed by tetrahedra", "program": "dft", "known_error": "On 20 ferromagnetic metals in our tests, given their measured structures and orders, it had the measured easy direction for 16 and the anisotropy constant within a factor of two for 10, but another order can reverse its sign. r²SCAN has no unique form for spins that can tilt. On 60 random magnets with small cells, in the DFT code but with smearing, older PAW data and coarser k-meshes, the spin–orbit part in its multicollinear form, which we trust less, differed from the projected form's by a median of 21%, and had the other sign for 6. In the projected form, second variation came within 10% of self-consistent runs for 56 of the 58 of those that had both."}, "notes": ["In the calculated order, spins are opposed in half of the Mn–Mn pairs at 3.91 Å and in all at 5.54 Å. The real crystal's pattern can be another.", "With so heavy an element, second variation can be a third off a self-consistent result.", "The anisotropy is for 0 K, and includes the dipolar energy. We haven't tested the orbital moments against measurements.", "An element's sites are numbered as they come in the structure.", "The remaining notes are on the crystal's structure and ground state.", "r²SCAN can give a metal moments that are too large, or that the real one lacks, and can choose the wrong order."], "structure": {"cell": {"a": 3.915, "c": 7.883}, "sites": [["Mn", "1a", 0, 0, 0], ["Pt", "1c", 0.5, 0.5, 0], ["Pt", "1d", 0.5, 0.5, 0.5], ["Pt", "4i", 0, 0.5, 0.2487], ["Ge", "1b", 0, 0, 0.5]], "relaxed_in": "r²SCAN", "starting_structure": "a calculated one from the Alexandria database"}, "values": {"anisotropy_constant_MJ_per_m3": 0.22, "anisotropy_energy_meV_per_magnetic_atom": 0.17, "easy_axis": "a", "hard_axis": "b", "direction_is_clear_of_the_k_point_error": true, "orbital_moments_μB": {"spins along a": {"Mn": 0.028, "Pt3": -0.01}, "spins along c": {"Mn": 0.029, "Pt3": -0.007}}}, "ground_state": {"method": "r²SCAN", "program": "dft", "energy_above_hull_meV_per_atom": 52, "magnetic_order": "antiferromagnetic"}, "notes_on_the_results": {"notes": ["Spin–orbit coupling is added to the collinear state by second variation. In r²SCAN the spin moments within atomic spheres are Mn ±4.19; Pt3 ±0.05 and 0.00 μB.", "The easiest direction is a. Spins along c cost 0.169 meV per magnetic atom more, and along b, the hardest, 0.694. The barrier between the first two is K = 0.224 MJ/m³, to within about 0.040 from the k-points and how they are summed. The order has less symmetry than the crystal, and this is for the domain whose spins are reversed by the shortest step along b and kept by that along a.", "In meV per magnetic atom, the energy along c less that along a is made of +0.124 from spin–orbit coupling in second variation with smearing, +0.015 from removing the smearing and +0.031 from the dipolar fields between the atoms (without a sample's shape). Half the change in each element's spin–orbit energy is Mn +0.084, Pt −0.008, Ge +0.020. That splits what two elements cause together equally between them, and would add up to the first part if second order were exact.", "Orbital moments are means over a site's atoms, projected on orthogonalised (Löwdin) atomic orbitals, in second variation, and positive where parallel to the atom's spin.", "The dipolar part is summed over the spin density of the run without spin–orbit coupling. It leaves out each atom's field on itself, taking an atom to be all the points that lie nearest to it. With touching spheres as the atoms, it would be +0.030 meV per magnetic atom, in place of +0.031.", "In its projected form, r²SCAN sees the spin density only along the direction that is being tested, so a tilt of the spins away from that direction has no exchange field.", "The finest k-mesh has 4,050 points. The directions' energies are summed on it by tetrahedra, which have no smearing but converge more slowly with the k-mesh. The density, the spin and orbital moments and the elements' shares have a Gaussian smearing of 0.1 eV. The PAW data and the cutoff, of 627 eV, are the defaults of the DFT code."]}, "run_times": {"this_property": ["r²SCAN single point (16 atoms, 150 k-points, spin-polarised): 43 s on 8 vCPUs (Intel Xeon).", "NumPy and SciPy, dipolar sum over the spin density: 8 s on 8 vCPUs (Intel Xeon).", "r²SCAN single point with force-theorem magnetic anisotropy, continued from the converged state, 2 runs (16 atoms, 150 k-points, spin-polarised): 6.7 min (1,200-point k-mesh for the non-self-consistent bands) and 15 min (4,050-point k-mesh for the non-self-consistent bands) on 8 vCPUs (Intel Xeon).", "Together these used 3.1 vCPU-hours."]}}